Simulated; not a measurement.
{"formula": "SrCo2As2", "space_group": "I4/mmm", "property": "magnetic ground state among collinear orders", "method": {"name": "r²SCAN", "program": "dft", "known_error": "On metals of V to Ni other than oxides and halides in our tests, it told rightly whether a magnet has a net moment or is an antiferromagnet in 82 of 96, made strong magnets' net moments 14% too large on average, and gave moments to 13 of 22 that have no magnetic order."}, "notes": ["The moments are spins alone, and a site's is that within a sphere whose radius is about 0.4 of its atom's shortest bond.", "r²SCAN can give a metal moments that are too large, or that the real one lacks, and can choose the wrong order."], "caution": "Some of these results are doubtful; see the notes after them.", "structure": {"cell": {"a": 3.934, "c": 11.778}, "sites": [["Sr", "2a", 0, 0, 0], ["Co", "4d", 0, 0.5, 0.25], ["As", "4e", 0, 0, 0.3543]], "relaxed_in": "r²SCAN", "starting_structure": "a calculated one from the Materials Project"}, "values": {"magnetic_order": "antiferromagnetic", "kind_of_order_is_decided_in_this_method": true, "net_moment_μB_per_formula_unit": 0.0, "site_moments_μB": {"Co": [1.08, -1.08]}, "list_of_orders": [{"order": "parallel spins (0.7 μB on Co)", "energy_meV_per_magnetic_atom": 0}, {"order": "spins opposed in none of the Co–Co pairs at 2.81 Å and all at 5.71 Å (0.7 μB on Co)", "energy_meV_per_magnetic_atom": 5.1}, {"order": "spins opposed in half of the Co–Co pairs at 2.81 Å and half at 5.71 Å", "energy_meV_per_magnetic_atom": 17.8}, {"order": "the ground state's order (spins opposed in half of the Co–Co pairs at 2.81 Å and all at 5.71 Å)", "energy_meV_per_magnetic_atom": 18.1}, {"order": "spins opposed in all of the Co–Co pairs at 2.81 Å and all at 5.71 Å (0.7 μB on Co)", "energy_meV_per_magnetic_atom": 104}]}, "measured": ["Measurements find no magnetic order, down to 0.05 K, by nuclear magnetic resonance, on a single crystal (Li et al., arXiv:1907.08718, 2019)."], "ground_state": {"method": "r²SCAN", "program": "dft", "energy_above_hull_meV_per_atom": 0}, "notes_on_the_results": {"notes": ["By their coarse meshes of k-points, the list's energies can be several meV off.", "Spins are opposed in half of the Co–Co pairs at 2.78 Å and in all at 3.93 Å.", "This is the lowest state found from 11 collinear starts. The list's distances and energies, per Co, are from rougher runs with fewer k-points, on the structure relaxed from parallel spins. With the two compared states relaxed and with the full k-points, this state lies 5.1 meV per Co below parallel spins. The list leaves out further states, from +18.4 up.", "In its magnetic order, a distortion strains the crystal by up to 1.5%, which is averaged out in the structure that is given."]}}